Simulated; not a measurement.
{"property": "binding of a point defect to a dislocation", "host": "GaAs", "host_structure": "zinc-blende", "dislocation": "Lomer edge dislocation", "burgers_vector": "1/2⟨110⟩, 4.01 Å long", "line": "⟨110⟩", "glide_plane": "{001}", "core": "Ga core", "form": "5/7 ring (rings as seen along the line)", "defect": "Ga vacancy", "series": ["Substitutes for Ga, and its vacancy, at the Lomer edge dislocation (Ga core) in GaAs, by defect", "Ga vacancy at the dislocations of GaAs, by dislocation"], "definition": "The defect's energy in the perfect crystal less that at its best place found at the core, each over the same cell without it, so that a positive value means attraction. The defect is defined by the atoms added and removed, and may take any shape. The main value has the Fermi level 47% of the way up each method's own gap, which is about as near to the middle as the clean cores stay neutral in HSE06, and on each side the charge that HSE06 makes stable there, among those found. The cores' own bands keep their filling.", "cell": "A periodic cell of 560 atoms, 16.0 Å long along the line, has two straight dislocations of opposite sign. Each lies 20 Å from the nearest other, and the cell was strained to cancel its mean stress, except along the line. The two cores are chemically unlike, and can carry opposite charges, which shifts each one's electrostatic potential. One dislocation takes the defect.", "method": "Plane-wave PAW DFT in our DFT code, at 0 K, with no vibrations or spin–orbit coupling. Every run has a cutoff of 330 eV (the middle of its fade, and below the program's default for many elements), with our DFT code's larger frozen core for As, and Gaussian smearing of 0.01 eV. r²SCAN relaxed the structures, at its own lattice. The values in HSE06 and a dielectric-dependent r²SCAN hybrid (8.6% exact exchange, which is 1/ε∞ in r²SCAN) are single points on those. Each supercell's energy follows our DFT code's search for lower electronic states, magnetic ones included. The reference is a perfect supercell of 576 atoms with the same length along the line. Forces are under 0.02 eV/Å, at the k-point (¼, ¼, ¼). Charged cells have Kumagai and Oba's correction, with r²SCAN's static permittivity (a mean of 13.7), and the two cells are aligned by the potential at the atoms farthest from the cores. A charge counts only where our own test finds its carriers bound to the defect, and not spread through the cell or along a core. A carrier that only a hybrid's own relaxation would trap is missed.", "search": "At the core the learned potential PET-MAD made 54 relaxations, from unlike sites and from random leaps. At each charge of the main search another learned potential relaxed 34 starts. In 192 more in all, a neighbour had filled the vacancy. DFT relaxed 42 structures: the lowest of those and some sites picked for their strain or bonding, and at other charges its own lowest and some with a bond opened. The perfect crystal was searched likewise, with 22 in DFT.", "known_errors": "This kind of calculation missed its small check against measurements. In Si, r²SCAN binds neutral O 44% and neutral B 90% more strongly than measured, and neutral Au 53% more weakly, though measurements average over sites. A weaker check of sites, mostly against images of nitride alloys, passed with 9 of 10: in eight cases in GaN, AlN and diamond (four from one experiment) r²SCAN puts the solute on the observed side of the core, as its size alone would, and in GaN it picks the dislocation that gathers more Al, but not the one that gathers more Mg. Binding energies in other hosts, and the charge levels, are unchecked. In 15 repeats, a cell with 1.8 times the atoms changed r²SCAN's binding by 0.025 eV (3%) on average, and by up to 0.08 eV (20%) for a charged dopant in GaAs. In 5, a longer line changed it by 0.016 eV (1%) on average. In 29 random cases, two searches from different seeds, one twice as wide and neither with exchanges of atoms, gave main values within 0.05 eV in 25. For a vacancy and an interstitial in SiC they differed by 0.6 and 0.7 eV (19 and 66%). In 6 cases the energy at some charge differed by over 0.1 eV, so the other charges and the levels are less sure. On 67 bindings in 14 semiconductors, r²SCAN in VASP differed by 0.024 eV (2%) on average, and at most by 0.18 eV (43%), for Cu in InP. That leaves out five in which VASP ended in another spin state, and those in which it gave no value. In 58 tests of r²SCAN, PBEsol and RPBE on small cells, these settings gave forces within 0.5% of those at 600 eV with the default cores.", "doubts": ["A charged defect's binding here includes the electrostatic potential of a charged line, which depends on the distance to the other core, and in a real crystal on its screening.", "Some of these results are doubtful; see the notes after them."], "charge": {"at_the_core": 1, "in_the_perfect_crystal": -2}, "binding_energy_eV": {"r²SCAN": 1.98, "HSE06": 2.37, "dielectric-dependent r²SCAN hybrid": 2.1}, "by_charge": {"+3": {"r²SCAN at the core": "1 As + 2 Ga at 2.12–2.65 Å from the defect's middle, 0.0 μB, but not stable while the clean core is neutral, so the core itself may hold these carriers", "r²SCAN in the perfect crystal": "1 As at 2.26 Å from the defect's middle, 0.0 μB"}, "+2": {"r²SCAN at the core": "not calculated", "r²SCAN in the perfect crystal": "1 As + 3 Ga at 2.26–2.69 Å from the defect's middle, 1.0 μB, and metastable, as freeing carriers to a band gains 0.21 eV"}, "+1": {"r²SCAN at the core": "2 Ga + 1 As at 1.86–2.27 Å from the defect's middle, 0.0 μB", "r²SCAN in the perfect crystal": "2 Ga + 1 As at 2.00–2.32 Å from the defect's middle, 0.0 μB", "binding_eV": {"r²SCAN": 2.65, "HSE06": 2.75}}, "0": {"r²SCAN at the core": "3 As at 2.04–2.20 Å from the defect's middle, 1.0 μB, and metastable, as freeing carriers to a band gains 0.63 eV", "r²SCAN in the perfect crystal": "4 As at 2.26–2.29 Å from the defect's middle, 3.0 μB"}, "−1": {"r²SCAN at the core": "4 As at 1.99–2.56 Å from the defect's middle, 0.0 μB, and metastable, as freeing carriers to a band gains 0.21 eV", "r²SCAN in the perfect crystal": "4 As at 2.21–2.26 Å from the defect's middle, 0.0 μB"}, "−2": {"r²SCAN at the core": "4 As at 2.02–2.55 Å from the defect's middle, 1.0 μB", "r²SCAN in the perfect crystal": "4 As at 2.17–2.35 Å from the defect's middle, 1.0 μB"}, "−3": {"r²SCAN at the core": "4 As at 1.94–2.55 Å from the defect's middle, 0.0 μB", "r²SCAN in the perfect crystal": "4 As at 2.18 Å from the defect's middle, 0.0 μB"}}, "charge_levels": {"about": "Transitions between the charges that count, in eV above the perfect crystal's valence edge, so with no shallow, hydrogen-like ones. HSE06 has only the charges that r²SCAN makes stable, or nearly so, in or near its gap, at the core or in the crystal. The core's are given only within the window in which the clean core stays neutral, as judged by the clean array's bands and by opening a bond to trap two carriers.", "r²SCAN": {"crystal's_gap": 0.96, "in_the_perfect_crystal": {"+1/−1": 0.19, "−1/−2": 0.3, "−2/−3": 0.53}, "window": [0.24, 0.37], "at_the_core": "none found", "binding_eV_with_the_Fermi_level_at_the_window's_ends": [2.55, 2.21]}, "HSE06": {"crystal's_gap": 1.36, "in_the_perfect_crystal": {"+3/+1": 0.19, "+1/−2": 0.51, "−2/−3": 0.71}, "window": [0.28, 0.69], "at_the_core": "none found", "binding_eV_with_the_Fermi_level_at_the_window's_ends": [2.75, 2.22]}}, "structures_in_r²SCAN": {"about": "Of the main states. Atoms are given in Å from the middle of the defect, with z along the line, and at the core y normal to {001}. The crystal's nearest neighbours are 2.45 Å apart.", "clean_core": {"period_ang": 4.01, "in_8.02_ang_of_line": {"rings_of_3_4_5_or_7_atoms": {"5": 4, "7": 4}, "atoms_without_their_four_usual_neighbours": {"Ga bonded to 3 As and 1 Ga": 4}}, "shortest_and_longest_bonds_ang": {"Ga–As": [2.37, 2.71], "Ga–Ga": [2.43, 2.44]}, "least_and_greatest_bond_angle_deg": [98, 133]}, "at_the_core": {"ang_from_the_core's_middle": 3.5, "side": "the extra half-plane's (compressed)", "nearest_atoms": "2 Ga + 1 As at 1.86–2.27 Å from the defect's middle", "moment_added_to_the_cell_muB": 0.0, "charge_correction_eV": 0.06, "shape": "An atom of the other element has filled the vacancy, which leaves an antisite and a vacancy of that element.", "atoms": ["Ga -1.20 -1.42 -0.05", "Ga 1.34 -1.34 -0.06", "As -0.46 1.09 1.94", "Ga -0.70 1.49 -2.34", "As -3.24 -0.06 0.01", "As 3.27 0.22 0.00", "As 1.06 3.05 -1.96", "As 0.96 3.05 2.08", "As -1.74 -2.79 1.94", "Ga -2.97 1.27 2.06", "As 2.01 -2.67 1.93", "As -1.76 -2.83 -1.99", "Ga -3.08 1.27 -2.01", "As 2.04 -2.71 -2.00", "As 0.03 -0.03 -4.06", "As -0.01 0.04 4.09", "Ga 3.18 1.67 1.99", "Ga 3.22 1.65 -1.99"]}, "in_the_perfect_crystal": {"nearest_atoms": "4 As at 2.17–2.35 Å from the defect's middle", "ang_off_its_site": 0.0, "host_atoms_that_moved_over_0.3_bonds": 0, "moment_added_to_the_cell_muB": 1.0, "charge_correction_eV": 0.22, "atoms": ["As -2.04 -0.75 0.03", "As 0.03 2.18 0.04", "As 1.05 -0.74 -1.77", "As 1.10 -0.78 1.93", "Ga -1.08 3.20 -1.88", "Ga -3.39 -0.05 -1.88", "Ga 0.07 -0.05 -3.90", "Ga -3.43 -0.05 1.89", "Ga -1.10 3.24 1.90", "Ga 3.35 -0.05 -2.03", "Ga 1.16 -3.15 -2.03", "Ga -2.34 -3.15 -0.01", "Ga 2.19 3.25 -0.01", "Ga 1.13 -3.22 1.96", "Ga 3.42 0.01 1.96", "Ga -0.01 0.00 3.96"]}}, "notes_on_the_results": {"doubts": ["In r²SCAN the clean cell would itself take up charge at that Fermi level, so the neutral line isn't the true reference there.", "So whatever happens over about 5 Å from a core may owe more to the cell than to a lone dislocation."]}, "run_times": ["r²SCAN relaxation of the host alone in the dipole's cell, with a search for lower electronic states, in our DFT code (560 atoms): 49 s on one H200.", "a search of a defect's sites and shapes, with the learned potential PET-MAD, 2 runs (560 to 576 atoms): 206 to 292 s each on 16 vCPUs (AMD EPYC).", "r²SCAN relaxation of the defect in the dipole's cell, with a search for lower electronic states, in our DFT code, 42 runs (559 atoms): 43 to 172 s each on one H100.", "relaxations with a learned potential, and not DFT, 24 runs (559 to 575 atoms): 4 to 15 s each on one shared H100.", "HSE06 single point of the defect in the dipole's cell, with a search for lower electronic states, in our DFT code, 4 runs (559 atoms): 91 to 102 s each on one H100.", "HSE06 single point of the host alone in the dipole's cell, with a search for lower electronic states, in our DFT code (560 atoms): 83 s on one H200.", "r²SCAN relaxation of carriers that the clean core traps, in the dipole's cell, with a search for lower electronic states, in our DFT code, 2 runs (560 atoms): 45 to 52 s each on one H200.", "HSE06 single point of carriers that the clean core traps, in the dipole's cell, with a search for lower electronic states, in our DFT code (560 atoms): 82 s on one H200.", "dielectric-dependent r²SCAN hybrid single point of the defect in the dipole's cell, with a search for lower electronic states, in our DFT code (559 atoms): 120 s on one H100.", "dielectric-dependent r²SCAN hybrid single point of the host alone in the dipole's cell, with a search for lower electronic states, in our DFT code (560 atoms): 116 s on one H200.", "r²SCAN relaxation of the host alone in the perfect supercell, with a search for lower electronic states, in our DFT code (576 atoms): 41 s on one H100.", "r²SCAN relaxation of the defect in the perfect supercell, with a search for lower electronic states, in our DFT code, 22 runs (575 atoms): 47 to 569 s each on one H100.", "HSE06 single point of the defect in the perfect supercell, with a search for lower electronic states, in our DFT code, 6 runs (575 atoms): 97 to 391 s each on one H100.", "HSE06 single point of the host alone in the perfect supercell, with a search for lower electronic states, in our DFT code (576 atoms): 87 s on one H200.", "dielectric-dependent r²SCAN hybrid single point of the defect in the perfect supercell, with a search for lower electronic states, in our DFT code (575 atoms): 150 s on one H100.", "dielectric-dependent r²SCAN hybrid single point of the host alone in the perfect supercell, with a search for lower electronic states, in our DFT code (576 atoms): 114 s on one H200."]}